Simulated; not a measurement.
{"formula": "SrMnF6", "space_group": "R-3m", "property": "electronic permittivity and Born charges", "method": {"name": "HSE06 perturbation theory, with the ions held, on the structure from r²SCAN+U (U = 1.7 eV on Mn), in its magnetic order", "program": "dft", "known_error": "In our tests of HSE06 on 15 magnetic insulators, beside four in which it gave no value or didn't finish, the electronic permittivity was typically 6% from the measured one, and no crystal's mean error was much over 10%, except in two compounds of Eu, whose values were 20 and 51% too high."}, "notes": ["The indices and the reflectance, at normal incidence, hold well below the gap and above the vibrations, and the polarisability is by Clausius and Mossotti's relation. A single permittivity is a mean over directions, and the single index and the reflectance follow from the mean electronic permittivity. The principal indices are listed lowest first, and the birefringence is their spread.", "Tensors have x along a and y in the plane of a and b, and a Born tensor is that of the atom at its site's listed position, with a row for each direction of the field.", "The remaining notes are on the crystal's structure and ground state.", "In our tests on five chlorides and bromides, the gap in r²SCAN with a U was up to 1.5 eV too narrow. We have tested no fluoride, whose gap may be several eV too narrow.", "r²SCAN+U can choose the wrong magnetic order, or give one to a crystal that really has none."], "caution": "Some of these results are doubtful; see the notes after them.", "structure": {"cell": {"a": 7.116, "c": 6.776}, "sites": [["Sr", "3a", 0, 0, 0], ["Mn", "3b", 0, 0, 0.5], ["F", "18h", 0.1168, 0.8832, 0.6614]], "relaxed_in": "r²SCAN+U (U = 1.7 eV on Mn)", "starting_structure": "a calculated one from the Materials Cloud three-dimensional crystals database, as copied in the data set Massive Atomic Diversity"}, "values": {"electronic_permittivity": 2.57, "refractive_index": 1.6, "principal_refractive_indices": [1.582, 1.582, 1.641], "birefringence": 0.059, "reflectance_below_the_gap": 0.053, "electronic_polarisability_Å3_per_formula_unit": 8.11, "electronic_permittivity_tensor": [[2.5, 0, 0], [0, 2.5, 0], [0, 0, 2.69]], "born_charges_e": [{"site": "Sr", "mean": 2.73, "tensor": [[2.67, 0, 0], [0, 2.67, 0], [0, 0, 2.84]]}, {"site": "Mn", "mean": 3.71, "tensor": [[3.54, 0, 0], [0, 3.54, 0], [0, 0, 4.05]]}, {"site": "F", "mean": -1.07, "tensor": [[-1.29, 0.43, -0.5], [0.43, -0.79, 0.29], [-0.52, 0.3, -1.15]]}]}, "ground_state": {"method": "r²SCAN+U", "program": "dft", "energy_above_hull_meV_per_atom": 0, "magnetic_order": "ferromagnetic", "kind_of_order_is_decided_in_this_method": false}, "notes_on_the_results": {"notes": ["The structure's stability wasn't tested in HSE06. In r²SCAN+U a vibration at Γ is imaginary, at 45i cm⁻¹.", "The remaining notes are on the crystal's structure and ground state.", "The magnetic order is undecided, since the lowest states are too close to rank with confidence.", "The gap depends on the order: in r²SCAN+U and on the same k-points, another state, with opposed spins and no net moment, has a gap that is 0.13 eV wider."]}, "run_times": {"this_property": ["HSE06 single point (8 atoms, 3×3×3 k-mesh, spin-polarised): 7 s on 16 vCPUs (AMD EPYC).", "HSE06 DFPT permittivity and Born charges with their ground state (8 atoms, 3×3×3 k-mesh, 4×4×4 k-mesh for the field's response in a reduced basis, 8×8×8 k-mesh for the sum of the electric susceptibility, 3×3×3 k-mesh for the exact exchange in that response, spin-polarised): 14 min on 16 vCPUs (AMD EPYC).", "Together these used 3.7 vCPU-hours."]}}